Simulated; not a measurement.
{"formula": "KIrAsO6", "space_group": "P312", "property": "relaxed structure and formation energy", "method": {"name": "r²SCAN", "program": "dft", "known_error": "On oxides and halides in our tests, it missed measured formation enthalpies by 0.07 eV per atom and volumes by 1% on average. Its competing phases and elements may have used any of our builds. Put on one zero, their energies agreed within 0.13 meV per atom in nine of ten, but about one magnetic run in fifty ended in another state."}, "notes": ["A learned potential took the relaxation's first steps, and DFT finished it. No distortion of lower symmetry was looked for, except any that an order of spins or orbitals brings, so the crystal may be unstable against one.", "The values with spin–orbit coupling rest on a further run, with no atom moved and the spins started along c. All the others leave it out.", "The hull is built from a list of measured and predicted phases of these elements, in the same method. Most of those were relaxed by a learned potential and then loosely by DFT, which in a few left the potential's cell as it was.", "In our tests the cohesive energies of 22 transition metals missed by 0.4 eV per atom on average, and a compound carries its elements' errors in proportion.", "The formation energy is relative to bcc K, fcc Ir, black As (not its usual form) and O₂ molecules.", "Our list of phases has no other structure of this formula, so none was compared.", "Its gap is called direct or indirect in the zone of the magnetic cell, which is twice as large as the crystal's primitive cell and folds its bands.", "The magnetic orders were compared without spin–orbit coupling, which is strong on Ir, and can change which is lowest.", "r²SCAN can choose the wrong magnetic order, or give one to a crystal that really has none."], "caution": "Some of these results are doubtful; see the notes after them.", "structure": {"cell": {"a": 5.017, "c": 6.02}, "sites": [["K", "1a", 0, 0, 0], ["Ir", "1d", "1/3", "2/3", 0.5], ["As", "1f", "2/3", "1/3", 0.5], ["O", "6l", 0.3817, 0.0122, 0.3277]], "relaxed_in": "r²SCAN", "before_relaxation": {"source": "a calculated one from the Alexandria database", "space_group": "P312", "cell": {"a": 5.123, "c": 6.069}, "sites": [["K", "1a", 0, 0, 0], ["Ir", "1d", "1/3", "2/3", 0.5], ["As", "1f", "2/3", "1/3", 0.5], ["O", "6l", 0.3961, 0.0097, 0.3216]]}}, "values": {"formation_energy_eV_per_atom": -1.193, "energy_above_hull_meV_per_atom": 54, "cohesive_energy_eV_per_atom": 4.29, "band_gap_eV": 0.38, "gap_is_direct": false, "least_direct_gap_eV": 0.39, "density_g_per_cm3": 5.09, "volume_Å3_per_atom": 14.58, "magnetic_order": "antiferromagnetic", "kind_of_order_is_decided_in_this_method": false, "net_moment_μB_per_formula_unit": 0.0, "formation_energy_with_spin_orbit_eV_per_atom": -1.203, "band_gap_with_spin_orbit_eV": 0.37, "dimensions_of_bonding": 3, "is_polar": false, "nearest_neighbours_Å": {"As–O": 1.85, "Ir–O": 1.93, "K–O": 2.73}, "neighbours": {"K": "6 O at 2.73 Å", "Ir": "6 O at 1.93 Å [IrO₆ octahedron, angles 78 to 96°]", "As": "6 O at 1.85 Å [AsO₆ octahedron, angles 82 to 96°]", "O": "1 As at 1.85 Å, 1 Ir at 1.93 Å (As–O–Ir 100°) and 1 K at 2.73 Å"}, "lowest_mixture_of_other_formulas": [{"formula": "KAsO3", "space_group": "Pbcn", "share_of_atoms": 0.556, "formation_energy_eV_per_atom": -1.671, "structure_is_from": "the Materials Project"}, {"formula": "IrO2", "space_group": "P4_2/mnm", "share_of_atoms": 0.333, "formation_energy_eV_per_atom": -0.949, "structure_is_from": "the Materials Project"}, {"formula": "O2", "space_group": "C2/m", "share_of_atoms": 0.111, "formation_energy_eV_per_atom": -0.028, "structure_is_from": "the Materials Project"}], "energy_above_that_mixture_meV_per_atom": 54}, "notes_on_the_results": {"notes": ["Through its 6 O, Ir shares edges with 3 As. Through its 6 O, As shares edges with 3 Ir. That count leaves out K.", "The magnetic order is undecided, since the states that were compared may fill their orbitals differently.", "Spin–orbit coupling changes the gap by at most a third, and on average narrows the direct gaps by under a third of the least one, so the bands are taken not to be inverted by it.", "Without a U, the gap in r²SCAN of a compound with moments on an open d shell can be several times too narrow."]}, "run_times": {"relaxation_and_ground_state": ["The learned potential PET-MAD, first guess at the structure, which DFT may not use (9 atoms): 10 s on 4 vCPUs (AMD EPYC).", "r²SCAN single point, 8 runs (9 atoms): from 9 s (294 k-points, light settings) to 38 s (180 k-points, spin-polarised, light settings) on 4 vCPUs (Intel Xeon), summing to 3.5 min.", "r²SCAN single point, 6 runs (spin-polarised): from 11 s (18 atoms, 147 k-points, light settings) to 26 s (18 atoms, 162 k-points, light settings) on 16 vCPUs (Intel Xeon), summing to 1.9 min.", "r²SCAN relaxation, 4 runs (spin-polarised): from 18 s (9 atoms, 294 k-points, 5 steps) to 40 s (9 atoms, 700 k-points, 2 steps) on 16 vCPUs (Intel Xeon), summing to 1.8 min.", "r²SCAN single point with band energies, 4 runs (18 atoms, spin-polarised): from 14 s (48 k-points, bands at 11 k-points) to 93 s (144 k-points, bands at 175 k-points) on 16 vCPUs (Intel Xeon), summing to 2.9 min.", "r²SCAN+SOC single point with band energies, 2 runs (18 atoms, 48 k-points): 39 s (bands at 11 k-points) and 43 s (with a search for the band edges over many further k-points) on 16 vCPUs (Intel Xeon).", "Together these used 2.4 vCPU-hours."]}}